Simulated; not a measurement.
{"formula": "Au10Al2Bi", "space_group": "Fmmm", "property": "Mössbauer parameters", "of": {"nucleus": "197Au"}, "method": {"name": "r²SCAN", "program": "dft", "known_error": "Those of linear gold(I) were 11 to 38% too small, and those of square-planar gold(III) up to 1.9 mm/s off, most of all where the measured one is near zero."}, "notes": ["Spin–orbit coupling is left out, which can move the gradients at and beside Au and Bi. In our tests it moved some heavy elements' by next to nothing, and Bi's in Bi₂Se₃ by over half.", "Where the asymmetry is near 1, the signs and Vzz's axis say little."], "values": {"sites": {"Au1": {"isomer_shift_mm_per_s": null, "quadrupole_splitting_mm_per_s": 1.76, "Vzz_1e21_V_per_m2": 15.5, "asymmetry": 0.68, "Vzz_axis": "at 73° to its shortest bond (to Au)"}, "Au2": {"isomer_shift_mm_per_s": null, "quadrupole_splitting_mm_per_s": 1.42, "Vzz_1e21_V_per_m2": 11.7, "asymmetry": 0.95, "Vzz_axis": "at 78° to its shortest bond (to Al)"}, "Au3": {"isomer_shift_mm_per_s": null, "quadrupole_splitting_mm_per_s": 1.39, "Vzz_1e21_V_per_m2": 12.7, "asymmetry": 0.43, "Vzz_axis": "at 77° to its shortest bond (to Al)"}}}, "structure": {"cell": {"a": 5.65, "b": 12.265, "c": 14.268}, "sites": [["Au", "8e", 0.25, 0.25, 0], ["Au", "16m", 0, 0.1184, 0.368], ["Au", "16m", 0, 0.1515, 0.163], ["Al", "8d", 0.25, 0, 0.25], ["Bi", "4a", 0, 0, 0]], "relaxed_in": "r²SCAN", "starting_structure": "a calculated one from the Alexandria database"}, "ground_state": {"method": "r²SCAN", "program": "dft", "energy_above_hull_meV_per_atom": 65, "magnetic_order": "none"}, "notes_on_the_results": {"notes": ["The parameters are for atoms at rest. Velocities are for the γ ray of 77.3 keV. The splitting has the sign of eQVzz, for the ground level's tabulated quadrupole moment Q of +547 mb (Stone, IAEA, INDC(NDS)-0833, 2021). A site's number counts its element's sites in the structure's order.", "At Au1 the isomer shift comes out as 0.00 mm/s.", "At Au2 the isomer shift comes out as +1.42 mm/s.", "At Au3 the isomer shift comes out as +1.74 mm/s.", "By Löwdin's projections in the DFT code, Au1's d orbitals hold 9.75 electrons, and dxy + dx²−y² − (dxz + dyz)/2 − dz² is −0.02, with z along the axis of Vzz; Au2's d orbitals hold 9.72 electrons, and dxy + dx²−y² − (dxz + dyz)/2 − dz² is −0.07, with z along the axis of Vzz; Au3's d orbitals hold 9.71 electrons, and dxy + dx²−y² − (dxz + dyz)/2 − dz² is −0.03, with z along the axis of Vzz. These counts move charge from anions to cations, so they compare only between sites with like neighbours, and to about 0.03 electron. A positive imbalance makes Vzz more positive, but uneven p orbitals, which aren't counted, often outweigh it.", "The isomer shift is against a source in Pt, from the density at the nucleus by a straight line that is fitted to the measured shifts of 12 sites. It misses those by nearly a fifth of their range, so the shift isn't given as a value."]}, "run_times": {"this_property": ["r²SCAN single point with electric field gradients (13 atoms, 864 k-points): 3.9 min on 4 vCPUs (Intel Xeon).", "r²SCAN single point with electric field gradients on a coarser k-mesh as a check (13 atoms, 384 k-points): 78 s on 4 vCPUs (Intel Xeon).", "r²SCAN single point (13 atoms, 384 k-points): 38 s on 16 vCPUs (Intel Xeon).", "Together these used 31 vCPU-minutes."]}}